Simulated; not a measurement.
{"formula": "Ba2GaMoO6", "space_group": "I4/mmm", "property": "band gap and magnetic moments under pressure", "method": {"name": "r²SCAN+U (U = 2.7 eV on Mo), from cells of slightly less and more volume with the shape and atoms relaxed, at 0 K", "program": "dft", "known_error": "In our tests of r²SCAN on nine mostly stiff crystals without moments, the gap's dE/d ln V was on average 1.0 eV from the measured one and its dE/dP 7 meV per GPa, though a soft crystal's error per GPa can be many times that, and those tests say nothing of a magnet's slopes."}, "notes": ["The remaining notes are on the crystal's structure and ground state.", "The gap in r²SCAN+U may be too narrow, but a U on Mo or W can also open a gap in a crystal that is really a metal.", "r²SCAN+U can choose the wrong magnetic order, or give one to a crystal that really has none.", "A U can give moments to a compound with one d electron that really has none, as it does the metal SrVO₃, and VO₂, whose ions really pair."], "structure": {"cell": {"a": 5.707, "c": 7.96}, "sites": [["Ba", "4d", 0, 0.5, 0.25], ["Ga", "2a", 0, 0, 0], ["Mo", "2b", 0, 0, 0.5], ["O", "4e", 0, 0, 0.2602], ["O", "8h", 0.248, 0.248, 0]], "relaxed_in": "r²SCAN+U (U = 2.7 eV on Mo)", "starting_structure": "a calculated one from the Alexandria database"}, "values": {"gap_slope_with_pressure_meV_per_GPa": -10.7, "gap_slope_with_log_volume_eV": 1.74, "least_direct_gap_slope_with_log_volume_eV": 1.77, "log_moment_slope_with_log_volume": 0.38, "hydrostatic_bulk_modulus_GPa": 163}, "ground_state": {"method": "r²SCAN+U", "program": "dft", "energy_above_hull_meV_per_atom": 42, "band_gap_eV": 1.02, "magnetic_order": "antiferromagnetic"}, "notes_on_the_results": {"notes": ["With 2% less and more volume (steps of 0.02 in ln V), and the shape and atoms relaxed, in the same magnetic order, the pressure changes by +3.44 and −3.09 GPa, which is a bulk modulus of 163 GPa. Each 1% of volume changes a by 0.30% and c by 0.41%.", "The r²SCAN+U gap changes by −33 meV when squeezed and by +37 meV when stretched, so dE/d ln V is 1.74 eV and dE/dP is −10.7 meV per GPa.", "The least direct gap changes by −33 meV when squeezed and by +37 meV when stretched, so its dE/d ln V is 1.77 eV and its dE/dP is −10.9 meV per GPa.", "The integral of the spin density's size, which is 0.12 μB per atom, changes by −0.75% when squeezed and by +0.77% when stretched, so d ln m/d ln V is 0.38."]}, "run_times": {"this_property": ["r²SCAN+U relaxation in a fixed cell, 8 runs (20 atoms, 150 k-points, spin-polarised): from 18 s (1 step) to 32 s (4 steps) on 16 vCPUs, summing to 3.4 min.", "r²SCAN+U single point with band energies, 3 runs (20 atoms, 150 k-points, bands at 41 k-points, spin-polarised): 19 to 24 s each on 16 vCPUs (AMD EPYC), summing to 64 s.", "Together these used 71 vCPU-minutes."]}}